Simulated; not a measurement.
{"formula": "LaNb7O19", "space_group": "P321", "property": "quasiparticle band gap", "method": {"name": "G₀W₀ from r²SCAN, without phonons or spin–orbit coupling, but for the values that name the coupling", "program": "dft", "known_error": "In our tests on 47 oxides of early transition metals, G₀W₀ from r²SCAN was nearly always too wide: by 0.3 eV on average against ten band gaps, and by 1.2 against 37 edges of absorption. With Ti, V or Cr that is probably partly because our basis is incomplete."}, "notes": ["For the gap with spin–orbit coupling, each band edge is moved as the coupling moves it in r²SCAN.", "Excitons absorb light below this gap: by some tens of meV in a covalent semiconductor, by up to several tenths of an eV in an oxide, and by 1 to 4 eV where molecular ions or separate groups, such as NO₂⁻ or VO₄³⁻, hold them.", "The DFT code gives the quasiparticle levels, and our own scripts extrapolate them in plane waves and k-points and interpolate them onto a denser mesh of k-points."], "structure": {"cell": {"a": 6.255, "c": 20.11}, "sites": [["La", "2d", "1/3", "2/3", 0.1537], ["Nb", "2d", "1/3", "2/3", 0.8414], ["Nb", "3e", 0.6448, 0, 0], ["Nb", "3f", 0.359, 0, 0.5], ["Nb", "6g", 0.0004, 0.359, 0.3124], ["O", "2d", "1/3", "2/3", 0.0226], ["O", "2d", "1/3", "2/3", 0.2854], ["O", "2d", "1/3", "2/3", 0.511], ["O", "2d", "1/3", "2/3", 0.6821], ["O", "3e", 0.2429, 0, 0], ["O", "3f", 0.757, 0, 0.5], ["O", "6g", -0.0002, 0.7546, 0.6927], ["O", "6g", 0.0347, 0.4133, 0.4032], ["O", "6g", 0.0537, 0.4287, 0.7907], ["O", "6g", 0.0575, 0.6206, 0.9058]], "relaxed_in": "r²SCAN", "starting_structure": "a measured one from the Crystallography Open Database"}, "values": {"band_gap_eV": 3.68, "gap_type": "indirect", "valence_top_at": "A", "conduction_bottom_at": "M", "least_direct_gap_eV": 3.81, "least_direct_gap_at": "M", "numerical_error_eV": 0.08, "quasiparticle_weight_at_valence_top": 0.75, "quasiparticle_weight_at_conduction_bottom": 0.78, "gap_between_the_same_states_in_r²SCAN_eV": 2.64, "gap_between_the_same_states_with_bare_exchange_eV": 12.7, "band_gap_with_spin_orbit_eV": 3.64, "least_direct_gap_with_spin_orbit_eV": 3.81}, "ground_state": {"method": "r²SCAN", "program": "dft", "energy_above_hull_meV_per_atom": 0, "band_gap_eV": 2.64, "magnetic_order": "none"}, "notes_on_the_results": {"notes": ["On 9 k-points, with the screening and the empty bands cut off at 100 eV, G₀W₀'s gap is an unconverged 3.32 eV. Extrapolating the mesh, from 4 and 9 points, changes that by +0.01 eV. Extrapolating the basis, by runs with harder PAW files and cutoffs of up to 260 eV on a coarser mesh, and by a remainder that is fitted to higher cutoffs in small cells, changes it by +0.34 eV. An edge lies between the mesh's points, where the correction is interpolated. The numerical error is about ±0.08 eV, mostly from the basis."]}, "run_times": {"this_property": ["G₀W₀@r²SCAN quasiparticle energies with their ground state, 2 runs (54 atoms): 50 s (4 k-points, 1,763 bands, 100 eV screening cutoff) and 2.7 min (1 k-point, 3,495 bands, 165 eV screening cutoff) on 16 vCPUs.", "G₀W₀@r²SCAN quasiparticle energies with their ground state, 2 runs (54 atoms): 3.2 min (9 k-points, 1,763 bands, 100 eV screening cutoff) and 3.6 min (1 k-point, 6,702 bands, 260 eV screening cutoff) on 60 vCPUs (Intel Xeon).", "G₀W₀@r²SCAN quasiparticle energies with their ground state, 2 runs (54 atoms, 1 k-point): 91 s (1,763 bands, 100 eV screening cutoff) and 2.6 min (1,881 bands, 105 eV screening cutoff) on 4 vCPUs (Intel Xeon).", "r²SCAN single point with band energies (54 atoms, 36 k-points, bands at 2 k-points): 29 s on 4 vCPUs (AMD EPYC 9R45).", "r²SCAN+SOC single point with band energies (54 atoms, 36 k-points, with a search for the band edges over many further k-points): 1.7 min on 16 vCPUs (AMD EPYC).", "Together these used 8.6 vCPU-hours."]}}